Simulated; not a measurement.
{"title": "On AgCl(100), one Ag atom takes 1 acac in exchange for the surface's halide", "sort": "ligand exchange", "process": "A model of a step in thermal atomic layer etching. Materials and reagents are varied systematically, so this pair needn't be a known or workable etch.", "surface": "AgCl(100). The reacting atom is one of the top Ag atoms, chosen for its low coordination. It starts with 4 Cl as neighbours, of which no Cl is terminal.", "notation": "Each energy is that of its equation's right side less the left, so it's negative where energy is released. What isn't in square brackets is a gas. acac is acetylacetonate.", "series": [{"series": "On chlorides, heavier halides and chlorinated surfaces, a metal atom takes 1 acac in exchange for the surface's halide", "what_changes": "the surface", "here": "AgCl(100)"}, {"series": "On AgCl(100), one Ag atom takes 1 of an anionic ligand in exchange for the surface's halide", "what_changes": "the ligand", "here": "acac"}, {"series": "On chlorides, heavier halides and chlorinated surfaces, a metal atom takes as many acac as its valence", "what_changes": "the surface", "here": "AgCl(100)"}], "method": {"slab": "The slab was cut from the crystal, at r²SCAN+rVV10's lattice, as a stoichiometric and nonpolar one whose ending the learned potential PET-MAD chose. Both its sides were relaxed in r²SCAN+rVV10 before its lowest atoms were held. As it relaxed, its top layer sheared, which made the Ag–Cl bonds there very uneven. For this record DFT relaxed all but the 24 held atoms of the slab's 96 (Ag₄₈Cl₄₈), in a periodic cell of 14.02 by 14.02 Å at 67° (1.81 nm²) that is 27.5 Å high.", "dft": "Plane-wave PAW DFT in our DFT code, with a cutoff of 570 eV (around which the plane waves fade out), the Γ point alone, Gaussian smearing of 0.02 eV and a dipole correction. Each gas is one molecule in a box, at the same cutoff. Structures were converged on r²SCAN+rVV10's own forces, to 0.03 eV/Å unless a doubt says otherwise, by our optimiser, in which a learned potential only chooses the next point. Each energy is then a single point with a search for lower electronic states, magnetic ones included. The values in HSE06-D3(BJ), rev-vdW-DF2, RPBE and ωB97M-V are such single points on r²SCAN+rVV10's structures, and not those methods' own minima or saddles. RPBE has no dispersion term, so can put a state that dispersion binds, as it does a large adsorbed molecule, far too high.", "search": "Each changed surface was searched with the potential PET-MAD-S 1.6, learned from r²SCAN without spin, with D3(BJ) added, in 144 to 528 relaxations from random starts, short hot dynamics, ligands placed anew and hops of anions. Only forms in which every ligand is whole and bonded to the reacting atom, and no other metal atom has moved by over 1.6 Å, were counted. Those counts include a deeper search, from new starts and with more moves of anions, for the surface without its Ag atom and 1 Cl. The vacancy was also searched without the limit on moves, which gained 0.1 eV at most. Molecules' shapes and spins were searched with the learned potential OrbMol-v2. DFT relaxed the lowest one or few of each, and its own lowest is given. A lower form may exist.", "crystal": "The bulk crystal is AgCl in the space group Fm-3m, relaxed in r²SCAN+rVV10, with a 7×7×7 mesh of k-points."}, "known_errors": ["This sort missed our check against the temperatures at which chlorosilanes and TiCl₄ begin to etch fluoride powders, which tests only an order. Over 17 cases, the energy of an atom's whole removal from one flat face in r²SCAN+rVV10 put 28 of 38 like pairs (74%) in the measured order, where the mark was 75% and chance gives 50%. Those cases rest on seven slabs, and no other ligand or sort of surface was tested.", "A search with twice the effort and another seed led DFT to a form of one of the changed surfaces over 0.1 eV lower in 11 of 46 repeated cases (by up to 1.33 eV). Those repeats were made without any deeper search. On halides, slabs with 1.5 to 2.1 times the atoms changed 12 cases' energies by 0.076 eV on average (2.1% of their mean size), and by at most 0.22. VASP, on the same structures and where it found the same total moments, changed 26 cases' energies by 0.035 eV on average (1.3% of their mean size), and by at most 0.18. A finer k-mesh changed 24 cases' energies by 0.007 eV on average (0.2% of their mean size), and by at most 0.08.", "With two or more ligands on the atom, one search alone can miss a far lower form. ", "Molecules and crystals passed our check of the changes between like cases, against measured or tabulated enthalpies, which include the vibrations that these energies lack. r²SCAN+rVV10's mean errors, with their shares of the enthalpies' mean size, were 0.17 eV (5%) for 19 sublimations of halides, 0.10 eV (9%) for 13 gaseous dimers and adducts, 0.31 eV (33%) for 9 gas reactions that each exchange two to four F for Cl (half of it from InF₃ alone) and 0.33 eV (35%) for 4 reactions that form gaseous acetylacetonates. In the first two groups its values mostly lie above the enthalpies. On r²SCAN+rVV10's structures the four shares were 4, 8, 50 and 52% in HSE06-D3(BJ); 11, 10, 39 and 46% in rev-vdW-DF2; 43, 42, 41 and 53% in RPBE; 4, 5, 35 and 24% in ωB97M-V.", "Energies are electronic ones, extrapolated to no smearing, with no zero-point, thermal or entropy terms and no spin–orbit coupling. They hold for this slab and coverage, and the slab's size wasn't varied for this case.", "These are differences between minima. No barrier was calculated, nor any decomposition of the ligands, and each gas is the one written molecule, though some would condense or form larger ones."], "doubts": ["Some of these results are doubtful; see the notes after them."], "values": [{"quantity": "energy to take up the last ligand from its acid", "definition": "[the starting surface] + Hacac → [the surface with 1 acac on its Ag atom and 1 Cl fewer] + HCl", "eV": {"r²SCAN+rVV10": 0.77, "HSE06-D3(BJ)": 0.98, "rev-vdW-DF2": 0.82, "RPBE": 1.57, "ωB97M-V": 1.07}, "agreement": "The 4 methods with dispersion agree on the sign, and span 0.30 eV, or 39% of r²SCAN+rVV10's value. RPBE, without dispersion, has the same sign as r²SCAN+rVV10."}, {"quantity": "energy for the atom to leave with its ligands", "definition": "[the surface with 1 acac on its Ag atom and 1 Cl fewer] → [the surface without its Ag atom and 1 Cl] + Ag(acac)", "eV": {"r²SCAN+rVV10": 2.97, "HSE06-D3(BJ)": 2.69, "rev-vdW-DF2": 2.3, "RPBE": 0.23, "ωB97M-V": 2.72}, "agreement": "The 4 methods with dispersion agree on the sign, and span 0.67 eV, or 23% of r²SCAN+rVV10's value. RPBE, without dispersion, has the same sign as r²SCAN+rVV10."}, {"quantity": "energy for the atom to leave as its plain halide", "definition": "[the starting surface] → [the surface without its Ag atom and 1 Cl] + AgCl", "eV": {"r²SCAN+rVV10": 3.09, "HSE06-D3(BJ)": 2.92, "rev-vdW-DF2": 2.4, "RPBE": 0.99, "ωB97M-V": 3.15}, "agreement": "The 4 methods with dispersion agree on the sign, and span 0.75 eV, or 24% of r²SCAN+rVV10's value. RPBE, without dispersion, has the same sign as r²SCAN+rVV10."}, {"quantity": "energy of the whole removal from this site", "definition": "[the starting surface] + Hacac → [the surface without its Ag atom and 1 Cl] + Ag(acac) + HCl", "eV": {"r²SCAN+rVV10": 3.74, "HSE06-D3(BJ)": 3.67, "rev-vdW-DF2": 3.11, "RPBE": 1.8, "ωB97M-V": 3.79}, "agreement": "The 4 methods with dispersion agree on the sign, and span 0.68 eV, or 18% of r²SCAN+rVV10's value. RPBE, without dispersion, has the same sign as r²SCAN+rVV10."}, {"quantity": "energy of the whole removal from the bulk crystal", "definition": "[one Ag atom's share of the bulk crystal] + Hacac → Ag(acac) + HCl", "eV": {"r²SCAN+rVV10": 3.19, "HSE06-D3(BJ)": 3.2, "rev-vdW-DF2": 2.78, "RPBE": 1.86, "ωB97M-V": 3.01}, "agreement": "The 4 methods with dispersion agree on the sign, and span 0.42 eV, or 13% of r²SCAN+rVV10's value. RPBE, without dispersion, has the same sign as r²SCAN+rVV10."}], "states": {"about": "All of these are r²SCAN+rVV10's, unless a key names another method. An atom's number is its place in the cell, and a bonded neighbour is any atom within about 1.3 times the sum of the covalent radii. A slab's gap and edges are those of the whole thin slab at its k-points, surface states and underside included, so they aren't the material's own. Where a molecule has no bound empty level, its LUMO is a state of its box. The dipole is the whole cell's, and is positive where its positive end is on top. Numbers differ from state to state. Positions are those of the reacting atom, its ligands and their bonded neighbours, or of the atoms around a vacancy, with the vacuum along +z.", "each": [{"state": "the starting surface", "formula": "Ag₄₈Cl₄₈", "bonded_neighbours_Å": {"Ag46": "Cl79 2.55, Cl84 2.58, Cl71 2.71, Cl83 2.85"}, "bonds_that_tie_it_to_the_surface_Å": {"Ag46": [2.55, 2.58, 2.71, 2.85]}, "bader_charges_e": {"Ag46": 0.59}, "gap_eV": {"r²SCAN+rVV10": 1.77, "HSE06-D3(BJ)": 2.72}, "band_edges_from_the_vacuum_eV": {"r²SCAN+rVV10": {"highest_filled": -6.19, "lowest_empty": -4.42}, "HSE06-D3(BJ)": {"highest_filled": -6.84, "lowest_empty": -4.13}}, "dipole_e_Å": -0.01, "positions_Å": "Ag46 6.80 3.59 14.07; Cl71 6.50 4.35 11.48; Cl79 9.25 3.05 14.49; Cl83 6.01 0.88 14.49; Cl84 4.42 4.50 14.48"}, {"state": "the surface with 1 acac on its Ag atom and 1 Cl fewer", "formula": "Ag₄₈C₅H₇O₂Cl₄₇", "other_starts_relaxed_by_dft_lie_higher_by_eV": [0.0, 0.0, 0.01], "bonded_neighbours_Å": {"Ag46": "O96 2.32, Cl71 2.57, Cl79 2.73"}, "bonds_that_tie_it_to_the_surface_Å": {"Ag46": [2.57, 2.73]}, "ligands'_bonds_to_metal_atoms_Å": ["acac: O96–Ag38 2.40, O96–Ag46 2.32, O96–Ag47 2.39, O102–Ag45 2.34, O102–Ag46 2.47"], "rise_from_its_starting_place_Å": -0.24, "bader_charges_e": {"Ag46": 0.64, "O96": -1.2, "O102": -1.2, "sum over the ligands": -0.65}, "gap_eV": {"r²SCAN+rVV10": 1.76, "HSE06-D3(BJ)": 2.69}, "band_edges_from_the_vacuum_eV": {"r²SCAN+rVV10": {"highest_filled": -5.81, "lowest_empty": -4.05}, "HSE06-D3(BJ)": {"highest_filled": -6.47, "lowest_empty": -3.77}}, "dipole_e_Å": 0.35, "positions_Å": "Ag38 2.26 4.92 14.01; Ag45 5.08 7.94 13.87; Ag46 5.61 3.95 13.83; Ag47 3.02 1.23 14.01; Cl71 6.56 4.41 11.49; Cl79 8.22 3.60 14.53; O96 3.72 3.29 15.00; C97 3.79 3.47 16.28; C98 3.44 2.29 17.13; C99 4.15 4.68 16.87; C100 4.48 5.85 16.16; C101 4.78 7.11 16.91; O102 4.52 5.90 14.88; H103 2.42 1.97 16.89; H104 3.51 2.50 18.19; H105 4.10 1.45 16.88; H106 4.16 4.73 17.95; H107 4.68 6.99 17.99; H108 4.09 7.89 16.58; H109 5.79 7.44 16.67"}, {"state": "Hacac", "formula": "C₅H₈O₂", "bonded_neighbours_Å": {"H1": "O8 1.03"}, "bader_charges_e": {"H1": 0.65, "O8": -1.2}}, {"state": "HCl", "formula": "HCl", "bonded_neighbours_Å": {"H1": "Cl2 1.28"}, "bader_charges_e": {"H1": 0.29, "Cl2": -0.29}}, {"state": "the surface without its Ag atom and 1 Cl", "formula": "Ag₄₇Cl₄₇", "other_starts_relaxed_by_dft_lie_higher_by_eV": [0.01, 0.16], "bonded_neighbours_Å": {"Cl69": "Ag24 2.60, Ag30 2.71, Ag34 2.71, Ag33 2.76, Ag32 2.86", "Cl82": "Ag39 2.48, Ag46 2.49, Ag34 2.65", "Ag34": "Cl82 2.65, Cl69 2.71, Cl58 2.76, Cl66 2.82, Cl67 2.84, Cl52 2.86", "Cl81": "Ag45 2.51, Ag33 2.61, Ag38 2.66", "Ag24": "Cl69 2.60, Cl77 2.65, Cl54 2.75, Cl60 2.76, Cl58 2.77", "Ag41": "Cl79 2.47, Cl74 2.50, Cl54 2.70", "Ag33": "Cl81 2.61, Cl68 2.69, Cl69 2.76, Cl66 2.79, Cl62 2.82", "Ag46": "Cl82 2.49, Cl72 2.54, Cl66 2.76"}, "gap_eV": {"r²SCAN+rVV10": 1.71, "HSE06-D3(BJ)": 2.66}, "dipole_e_Å": -0.06, "positions_Å": "Ag24 9.19 3.85 11.72; Ag33 3.93 4.81 11.72; Ag34 5.93 1.69 11.89; Ag41 9.21 6.26 14.03; Ag46 3.26 1.93 14.31; Cl69 6.64 4.30 11.65; Cl81 3.79 4.83 14.33; Cl82 5.59 1.06 14.45"}, {"state": "Ag(acac)", "formula": "AgC₅H₇O₂", "bonded_neighbours_Å": {"Ag1": "O8 2.16, O2 2.16"}, "bader_charges_e": {"Ag1": 0.68, "O2": -1.2, "O8": -1.2}, "homo_lumo_gap_eV": {"r²SCAN+rVV10": 2.41, "HSE06-D3(BJ)": 3.44}, "positions_Å": "Ag1 10.36 6.24 6.78; O2 8.46 6.98 7.49; C3 8.46 8.11 8.07; C4 7.09 8.56 8.54; C5 9.54 8.97 8.34; C6 10.92 8.86 8.05; C7 11.81 10.00 8.49; O8 11.54 7.92 7.46; H9 7.10 9.54 9.01; H10 6.71 7.82 9.25; H11 6.41 8.56 7.69; H12 9.27 9.88 8.85; H13 12.32 10.41 7.61; H14 12.59 9.60 9.15; H15 11.27 10.79 9.00"}, {"state": "AgCl", "formula": "AgCl", "bonded_neighbours_Å": {"Ag1": "Cl2 2.28"}, "bader_charges_e": {"Ag1": 0.55, "Cl2": -0.55}}]}, "notes_on_the_results": {"doubts": ["As it relaxed in r²SCAN+rVV10, the slab sheared. Every Ag now has another at about 3.1 Å, against 3.9 in the crystal, so this may not be the real face."]}, "run_times": ["r²SCAN+rVV10 relaxation in our DFT code, with the learned potential PET-MAD choosing the steps, 11 runs (94 to 109 atoms): 35 to 258 s each on 16 vCPUs (AMD EPYC, Intel Xeon).", "r²SCAN+rVV10 single point in our DFT code, with a search for lower electronic states, 11 runs (94 to 109 atoms): 94 to 457 s each on 16 vCPUs (AMD EPYC, Intel Xeon).", "search for low forms with the learned potential PET-MAD and D3(BJ), 5 runs (94 to 109 atoms): 1,223 to 2,705 s each on 16 vCPUs (AMD EPYC, Intel Xeon).", "search for low forms with the learned potential PET-MAD and D3(BJ) (96 atoms): 1,474 s on 32 vCPUs (AMD EPYC).", "rev-vdW-DF2 single point in our DFT code, with a search for lower electronic states, 4 runs (94 to 109 atoms): 47 to 614 s each on 16 vCPUs (AMD EPYC, Intel Xeon).", "RPBE single point in our DFT code, with a search for lower electronic states, 4 runs (94 to 109 atoms): 36 to 75 s each on 16 vCPUs (AMD EPYC).", "HSE06-D3(BJ) single point in our DFT code, with a search for lower electronic states, 3 runs (94 to 96 atoms): 20 to 24 s each on one H200.", "ωB97M-V single point in our DFT code, with a search for lower electronic states, 3 runs (94 to 96 atoms): 50 to 63 s each on one H200.", "HSE06-D3(BJ) single point in our DFT code, with a search for lower electronic states (109 atoms): 27 s on one H100.", "ωB97M-V single point in our DFT code, with a search for lower electronic states (109 atoms): 63 s on one H100.", "search for a molecule's low forms with the learned potential OrbMol-v2, 4 runs (2 to 15 atoms): 9 to 142 s each on 8 vCPUs (AMD EPYC).", "r²SCAN+rVV10 relaxation of a molecule in our DFT code, with the learned potential OrbMol-v2 choosing the steps, 4 runs (2 to 15 atoms): 13 to 31 s each on 16 vCPUs (AMD EPYC).", "r²SCAN+rVV10 single point of a molecule in our DFT code, with a search for lower electronic states, 4 runs (2 to 15 atoms): 37 to 283 s each on 8 vCPUs (AMD EPYC, Intel Xeon).", "rev-vdW-DF2 single point of a molecule in our DFT code, with a search for lower electronic states, 4 runs (2 to 15 atoms): 21 to 116 s each on 8 vCPUs (AMD EPYC, Intel Xeon).", "RPBE single point of a molecule in our DFT code, with a search for lower electronic states, 4 runs (2 to 15 atoms): 9 to 57 s each on 8 vCPUs (AMD EPYC, Intel Xeon).", "HSE06-D3(BJ) single point of a molecule in our DFT code, with a search for lower electronic states (15 atoms): 13 s on one H200.", "ωB97M-V single point of a molecule in our DFT code, with a search for lower electronic states (15 atoms): 21 s on one H200.", "HSE06-D3(BJ) single point of a molecule in our DFT code, with a search for lower electronic states, 2 runs (2 atoms): 17 to 25 s each on 8 vCPUs (AMD EPYC).", "ωB97M-V single point of a molecule in our DFT code, with a search for lower electronic states, 2 runs (2 atoms): 60 to 62 s each on 8 vCPUs (AMD EPYC).", "HSE06-D3(BJ) single point of a molecule in our DFT code, with a search for lower electronic states (15 atoms): 15 s on one H100.", "ωB97M-V single point of a molecule in our DFT code, with a search for lower electronic states (15 atoms): 18 s on one H100.", "r²SCAN+rVV10 single point of the bulk crystal in our DFT code, with a search for lower electronic states (2 atoms): 4 s on 16 vCPUs (AMD EPYC).", "rev-vdW-DF2 single point of the bulk crystal in our DFT code, with a search for lower electronic states (2 atoms): 7 s on 16 vCPUs (AMD EPYC).", "RPBE single point of the bulk crystal in our DFT code, with a search for lower electronic states (2 atoms): 3 s on 16 vCPUs (AMD EPYC).", "HSE06-D3(BJ) single point of the bulk crystal in our DFT code, with a search for lower electronic states (2 atoms): 17 s on one H200.", "ωB97M-V single point of the bulk crystal in our DFT code, with a search for lower electronic states (2 atoms): 15 s on one H200."]}